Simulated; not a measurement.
{"formula": "BaHf4N6", "space_group": "Cmcm", "property": "Bader charges", "method": {"name": "r²SCAN, with Bader's analysis of the density", "program": "our DFT code", "known_error": "In our tests on over 100 crystals, our DFT code's and VASP's mean charges of an element differed by 0.01 e in the median, and by about 0.3 e at most, in perchlorates, where our DFT code's match a calculation with all the electrons."}, "notes": ["Sites are numbered by element in the order of the structure's list, and are given only where an element's atoms differ by 0.05 e or more.", "A Bader charge is not an oxidation state: in a salt it's usually smaller, and in an alloy it also counts how the atoms share the space.", "Our own script averages the atoms' charges, and gives any maximum of the density on a bond between two like atoms of a non-metal or metalloid to those atoms.", "The values leave out spin–orbit coupling."], "structure": {"cell": {"a": 3.228, "b": 10.766, "c": 17.15}, "sites": [["Ba", "4c", 0, 0.1504, 0.25], ["Hf", "8f", 0, 0.1019, 0.6364], ["Hf", "8f", 0, 0.369, 0.5451], ["N", "4a", 0, 0, 0], ["N", "4c", 0, 0.8457, 0.25], ["N", "8f", 0, 0.2634, 0.0783], ["N", "8f", 0, 0.4766, 0.6432]], "relaxed_in": "r²SCAN", "starting_structure": "a calculated one from the Alexandria database"}, "values": {"mean_charges_e": {"Ba": 1.4, "Hf": 2.36, "N": -1.81}, "charges_of_unlike_sites_e": {"N1": -1.88, "N2": -1.69, "N3": -1.89, "N4": -1.74}, "mean_basin_volumes_Å3": {"Ba": 20.6, "Hf": 10.9, "N": 14.1}}, "ground_state": {"method": "r²SCAN", "program": "our DFT code", "energy_above_hull_meV_per_atom": 16, "magnetic_order": "none"}, "notes_on_the_results": {"notes": ["The remaining notes are on the crystal's structure and ground state.", "At its size, the gap in r²SCAN is typically 20 to 40% too narrow, by our tests, and can be under half the real one."]}, "run_times": {"this_property": ["Our DFT code, r²SCAN single point with Bader charges (22 atoms, 160 k-points): 24 s on 16 vCPUs (AMD EPYC)."]}}